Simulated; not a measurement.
{"formula": "Ca3Pd2In3", "space_group": "P-62m", "property": "orbital make-up of the electronic states", "method": {"name": "r²SCAN, with Löwdin's projections of the states", "program": "our DFT code", "known_error": "In our tests on 61 crystals, our DFT code and VASP agreed within 0.05 eV on a centre and 1 point on a share nine times in ten, but another choice of orbitals often changes a share by 10 to 60% of itself, and typically moves a centre by 0.1 eV, or by 0.3 for an early metal's d and 0.7 for a metal's p."}, "notes": ["Our DFT code projects the states on free atoms' orbitals, made orthogonal by Löwdin's method, and our own script averages over energy, so counts and shares are approximate.", "A shell's centre is the mean energy of the middle 80% of its filled states, over all its element's atoms, and its marks are the means around their 10% and 90% points. Its count includes its share of the bonds, so a formally empty shell has one too.", "Energies are from the Fermi level, and states are counted down to −12 eV, or −17 for In 5s and In 5p. A shell may have gaps between its marks, so its centre is a mean and needn't be a level. Weight in a distant band can pull a mark far out, and the centre too.", "Densities of states are of both spins, and are converged to about 5%, except beside narrow peaks and in dips. Those at the Fermi level are averaged over about 0.1 eV, so beside a steep edge they take in its tail.", "The rest of the states lies in shells that aren't named, such as most elements' outer s, or in no orbital, as between the atoms. Most metals' empty p shells aren't projected on, so their neighbours' counts and shares take in part of that weight.", "The empty d shell of Ca is projected on for the shares, and not for the counts.", "The d shell of Ca is wide enough to take in part of the neighbours' states, so its weight at the Fermi level can be too high.", "These states are calculated without spin–orbit coupling, which would split In 5p."], "structure": {"cell": {"a": 7.512, "c": 3.999}, "sites": [["Ca", "3f", 0.4081, 0, 0], ["Pd", "2d", "1/3", "2/3", 0.5], ["In", "3g", 0.7558, 0, 0.5]], "relaxed_in": "r²SCAN", "starting_structure": "a calculated one from the Alexandria database"}, "values": {"filled_shells": {"Pd 4d": {"electrons_per_atom": 9.6, "centre_eV": -2.84, "lower_mark_eV": -3.3, "upper_mark_eV": -2.0}, "In 5s": {"electrons_per_atom": 1.4, "centre_eV": -5.28, "lower_mark_eV": -7.2, "upper_mark_eV": -1.5}, "In 5p": {"electrons_per_atom": 2.4, "centre_eV": -1.91, "lower_mark_eV": -4.9, "upper_mark_eV": -0.2}}, "states_at_the_fermi_level_per_eV_per_atom": 0.48, "mean_states_per_eV_per_atom_in_ranges_from_the_fermi_level": {"−1.5 to 0 eV": 0.49, "−0.3 to 0 eV": 0.6, "0 to 0.3 eV": 0.38, "0 to 1.5 eV": 0.49}, "shares_at_the_fermi_level_percent": {"In 5p": 54, "Ca 3d": 26, "Pd 4d": 10, "In 5s": 2, "the rest": 8}, "states_at_the_fermi_level_per_eV_per_atom_of_its_element": {"Ca 3d": 0.33, "Pd 4d": 0.18, "In 5s": 0.031, "In 5p": 0.7}}, "ground_state": {"method": "r²SCAN", "program": "our DFT code", "energy_above_hull_meV_per_atom": 83, "magnetic_order": "none"}, "notes_on_the_results": {"notes": ["Within 1.5 eV of the Fermi level the density of states, per eV and atom and averaged over about 0.1 eV, is highest (0.69) at +1.10 eV. Within 1.5 eV of the Fermi level it is lowest (0.35) at +0.45 eV."]}, "run_times": {"this_property": ["Our DFT code, r²SCAN single point with density of states, 2 runs (8 atoms, 324 k-points, 1,700-point k-mesh for the density of states): 93 s to 1.7 min each on 4 vCPUs (Intel Xeon).", "Of these, the runs added for the analysis of the shells (methods run: r²SCAN) used 6.9 vCPU-minutes.", "Of these, the runs added for the analysis of the Fermi level (methods run: r²SCAN) used 6.2 vCPU-minutes.", "A calculation may also rest on runs that weren't added for it."]}}